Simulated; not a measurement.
{"formula": "Cs2TlBr5", "space_group": "Pnma", "property": "relaxed structure and formation energy", "method": {"name": "r²SCAN+rVV10", "program": "dft", "known_error": "On compounds with a large volume per atom in our tests, it missed measured formation enthalpies by 0.06 eV per atom and volumes by 1.7% on average. Its competing phases and elements may have used any of our builds. Put on one zero, their energies agreed within 0.13 meV per atom in nine of ten, but about one magnetic run in fifty ended in another state."}, "notes": ["A learned potential took the relaxation's first steps, and DFT finished it. No distortion of lower symmetry was looked for, except any that an order of spins or orbitals brings, so the crystal may be unstable against one.", "The values with spin–orbit coupling rest on a further run, with no atom moved. All the others leave it out.", "The hull is built from a list of measured and predicted phases of these elements, in the same method. Most of those were relaxed by a learned potential and then loosely by DFT, which in a few left the potential's cell as it was.", "Without spin–orbit coupling, which lowers free atoms of Tl, Pb, Bi and Po, the cohesive energy is too high.", "A label such as Cs1 counts that element's sites, in the structure's order.", "The formation energy is relative to bcc Cs, hcp Tl and solid Br₂.", "Our list of phases has no other structure of this formula, so none was compared.", "The gap of a halide in r²SCAN+rVV10 is typically 25 to 35% too narrow, by our tests."], "structure": {"cell": {"a": 13.193, "b": 7.773, "c": 23.323}, "sites": [["Cs", "4c", 0.0346, 0.25, 0.2303], ["Cs", "4c", 0.2273, 0.25, 0.6877], ["Cs", "4c", 0.3799, 0.25, 0.4662], ["Cs", "4c", 0.3833, 0.25, 0.9015], ["Tl", "4c", 0.0565, 0.25, 0.8608], ["Tl", "4c", 0.3966, 0.25, 0.0889], ["Br", "4c", 0.0898, 0.25, 0.3848], ["Br", "4c", 0.1398, 0.25, 0.969], ["Br", "4c", 0.3047, 0.25, 0.1871], ["Br", "4c", 0.472, 0.25, 0.7555], ["Br", "8d", 0.0823, 0.5066, 0.1068], ["Br", "8d", 0.1348, 0.0347, 0.5356], ["Br", "8d", 0.1893, -0.0009, 0.8252]], "relaxed_in": "r²SCAN+rVV10", "before_relaxation": {"source": "a measured one from the Crystallography Open Database", "space_group": "Pnma", "cell": {"a": 13.302, "b": 7.77, "c": 23.492}, "sites": [["Cs", "4c", 0.0361, 0.25, 0.2309], ["Cs", "4c", 0.2297, 0.25, 0.6903], ["Cs", "4c", 0.3815, 0.25, 0.4669], ["Cs", "4c", 0.3815, 0.25, 0.9002], ["Tl", "4c", 0.0573, 0.25, 0.8622], ["Tl", "4c", 0.3985, 0.25, 0.0904], ["Br", "4c", 0.0869, 0.25, 0.3853], ["Br", "4c", 0.1379, 0.25, 0.9683], ["Br", "4c", 0.3075, 0.25, 0.185], ["Br", "4c", 0.4744, 0.25, 0.7527], ["Br", "8d", 0.0793, 0.5101, 0.1089], ["Br", "8d", 0.1345, 0.028, 0.5379], ["Br", "8d", 0.1857, 0.003, 0.8262]]}}, "values": {"formation_energy_eV_per_atom": -1.384, "energy_above_hull_meV_per_atom": 5, "cohesive_energy_eV_per_atom": 2.8, "band_gap_eV": 1.43, "gap_is_direct": true, "least_direct_gap_eV": 1.43, "density_g_per_cm3": 4.83, "volume_Å3_per_atom": 37.37, "magnetic_order": "none", "formation_energy_with_spin_orbit_eV_per_atom": -1.377, "band_gap_with_spin_orbit_eV": 1.38, "least_direct_gap_with_spin_orbit_eV": 1.38, "dimensions_of_bonding": 3, "is_polar": false, "nearest_neighbours_Å": {"Tl–Br": 2.57, "Cs–Br": 3.56}, "neighbours": {"Cs1": "9 Br at 3.56 to 3.93 Å [2 more Br at 4.68 Å]", "Cs2 and Cs4": "10 Br at 3.58 to 4.11 Å", "Cs3": "12 Br at 3.74 to 4.27 Å [CsBr₁₂ cuboctahedron]", "Tl1": "6 Br (2 at 2.74, 3 at 2.75 and 1 at 2.93 Å) [TlBr₆ octahedron]", "Tl2": "4 Br (2 at 2.57, 1 at 2.59 and 1 at 2.62 Å) [TlBr₄ tetrahedron, angles 104 to 119°]", "Br1, Br2, Br3, Br5, Br6 and Br7": "1 Tl at 2.57 to 2.75 Å and 4 Cs at 3.56 to 4.27 Å", "Br4": "1 Tl at 2.93 Å and 5 Cs at 3.59 to 3.93 Å"}, "lowest_mixture_of_other_formulas": [{"formula": "Cs11Tl6Br29", "space_group": "C2", "share_of_atoms": 0.958, "formation_energy_eV_per_atom": -1.36, "structure_is_by_analogy": true}, {"formula": "CsBr", "space_group": "Pm-3m", "share_of_atoms": 0.042, "formation_energy_eV_per_atom": -2.06, "structure_is_from": "the Materials Project"}], "energy_above_that_mixture_meV_per_atom": 5}, "measured": ["Measured at an unlisted temperature: a = 13.302 Å, b = 7.770 Å and c = 23.492 Å (Zimmermann and Thiele, Zeitschrift für anorganische und allgemeine Chemie 553, 280, 1987; COD 1540773). The relaxed volume is 1.5% smaller. In the measured cell, the relaxed fractional coordinates put every atom within 0.08 Å of its measured place.", "Measured: volume 37.94 Å³/atom (diffraction)."], "notes_on_the_results": {"notes": ["The relaxed crystal is itself among the listed phases, one from the Materials Project, and the Materials Project or the COD lists a sample in its space group.", "No moments survive from a start with parallel spins.", "The band gap is direct, at Γ."]}, "run_times": {"relaxation_and_ground_state": ["The learned potential PET-MAD, first guess at the structure, which DFT may not use (64 atoms): 13 s on 4 vCPUs (Intel Xeon).", "r²SCAN+rVV10 single point (64 atoms, 6 k-points, spin-polarised): 26 s on 16 vCPUs (AMD EPYC).", "r²SCAN+rVV10 single point (64 atoms, 4 k-points): 61 s on 4 vCPUs (Intel Xeon Platinum 8259CL).", "r²SCAN+rVV10 relaxation, 2 runs (64 atoms): 5 s (24 k-points, 4 steps) and 6 s (6 k-points, 7 steps) on one H100 GPU.", "r²SCAN+rVV10 single point with band energies (64 atoms, 6 k-points, bands at 42 k-points): 6 s on one H100 GPU.", "r²SCAN+rVV10 single point with band energies (64 atoms, 6 k-points, bands at 9 k-points): 29 s on 16 vCPUs (AMD EPYC).", "r²SCAN+rVV10 single point with band energies (64 atoms, 6 k-points, bands at 6 k-points): 72 s on 4 vCPUs (AMD EPYC).", "r²SCAN+rVV10+SOC single point with band energies, 2 runs (64 atoms, 4 k-points, bands at 11 k-points): 2.1 to 2.4 min each on 16 vCPUs (AMD EPYC).", "Together these used 97 vCPU-minutes and 17 s of an H100."]}}